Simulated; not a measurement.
{"material": "amorphous Ti₀.₆Be₀.₄O₁.₆ on monolayer WS₂", "family": "amorphous insulators on monolayer channels", "design": {"channel": "WS2", "host": "Ti", "guest": "Be", "share": 0.4, "nitrogen": 0}, "what": "one cell of amorphous Ti₀.₆Be₀.₄O₁.₆", "formula": "Be18Ti27O72", "method": "Quenched from the melt with the learned potential PET-MAD, which also gave the vibrations, and relaxed with its cell in r²SCAN (our DFT code). The gap with vibrations is from one snapshot, so its difference from the gap at rest is noisy. A gap is at Γ. It passes over one filled level for every 20 anions, and up to as many empty ones that are spread over fewer than ten atoms. The optical permittivity is from r²SCAN in VASP.", "check_against_measurements": {"summary": "This method failed its check, against 20 barriers for holes by photoemission on MoS₂ and WS₂ of one or more layers. A change of insulator was 1.31 eV off (root mean square), where 0.5 was allowed and predicting no change gives 1.28. The values were 1.0 eV off, and the worst, one each of TiO₂ and ZnO, 2.5 eV. Three changes of channel on silica were 0.95 eV off, against 0.57. Six conduction edges by internal photoemission were from 0.4 eV too low to 1.4 eV too high. These figures are from before hydrogen was tethered to the anions in the melt. The channel's gap, which the barrier for electrons subtracts, is unchecked, as are the density, the permittivity and the bonds.", "properties": {}}, "caveats": ["By our own rule, a cell is partly crystallised if its cations' strongest Bragg peak is over half a perfect crystal's. Glassy ones have 0.15 to 0.4 of it, and some lie between.", "The hybrid's gaps of these glasses can miss those of real films by about 2 eV either way. Silica's is 9.9 eV against a measured 8.9 (Afanas'ev and Stesmans, 2000)."], "quench_ps": 14.7, "partly_crystallised": false, "density_g_cm3": 3.235, "optical_permittivity_zz": 4.326, "gap_ev": {"r2scan": 3.504, "hse06": 4.719, "dielectric_dependent_pbe0": 5.303, "dielectric_dependent_pbe0_with_vibrations": 5.018}, "cations": {"Be": {"anions_around": 3.722, "median_bond_angstrom": 1.615}, "Ti": {"anions_around": 5.481, "median_bond_angstrom": 1.936}}, "largest_force_left_ev_angstrom": 0.047, "structure_from_learned_potential": {"lattice_angstrom": [[11.048, 0.0, 0.0], [0.0, 11.048, 0.0], [0.0, 0.0, 11.048]], "sites_fractional": [["O", 0.7947, 0.0132, 0.9431], ["O", 0.5372, 0.6008, 0.5711], ["O", 0.4929, 0.281, 0.7665], ["O", 0.2462, 0.2933, 0.0353], ["Ti", 0.5103, 0.1005, 0.8231], ["Ti", 0.9498, 0.7668, 0.4701], ["Be", 0.7398, 0.1853, 0.3746], ["Ti", 0.4545, 0.7592, 0.6048], ["O", 0.1175, 0.7463, 0.535], ["O", 0.2228, 0.5354, 0.9395], ["O", 0.0834, 0.0823, 0.961], ["Ti", 0.5162, 0.1252, 0.3918], ["Ti", 0.9425, 0.5131, 0.6448], ["O", 0.4059, 0.0239, 0.7235], ["Be", 0.915, 0.5341, 0.3376], ["Ti", 0.6792, 0.5147, 0.5399], ["Be", 0.4072, 0.5197, 0.6073], ["O", 0.6093, 0.2411, 0.3202], ["O", 0.9291, 0.726, 0.6544], ["Be", 0.7011, 0.4738, 0.23], ["O", 0.9481, 0.3389, 0.6303], ["Be", 0.0514, 0.0272, 0.4457], ["O", 0.0215, 0.8397, 0.8792], ["Be", 0.3282, 0.2754, 0.2395], ["O", 0.4518, 0.6311, 0.9694], ["O", 0.9676, 0.6774, 0.324], ["Be", 0.1853, 0.6325, 0.6228], ["Ti", 0.1097, 0.9261, 0.9892], ["O", 0.9549, 0.5336, 0.8134], ["O", 0.2381, 0.6495, 0.1367], ["O", 0.0562, 0.2219, 0.1806], ["O", 0.2244, 0.8284, 0.2887], ["O", 0.4049, 0.7146, 0.3253], ["Be", 0.5079, 0.3012, 0.6177], ["O", 0.8975, 0.166, 0.7664], ["O", 0.4226, 0.8417, 0.1402], ["O", 0.8361, 0.5048, 0.2143], ["O", 0.1681, 0.3571, 0.4595], ["O", 0.4459, 0.5271, 0.175], ["Ti", 0.0691, 0.4749, 0.9122], ["Ti", 0.7941, 0.174, 0.9158], ["Ti", 0.3444, 0.6414, 0.8485], ["O", 0.1902, 0.0107, 0.4407], ["Ti", 0.2737, 0.0026, 0.6193], ["O", 0.4242, 0.3977, 0.9814], ["O", 0.06, 0.8584, 0.1306], ["O", 0.6422, 0.3684, 0.593], ["O", 0.3363, 0.8576, 0.5383], ["Ti", 0.3005, 0.4797, 0.0941], ["O", 0.4382, 0.2482, 0.1585], ["Ti", 0.8152, 0.6333, 0.0768], ["Be", 0.1569, 0.4441, 0.3432], ["Ti", 0.677, 0.8766, 0.4337], ["O", 0.5425, 0.9518, 0.9293], ["O", 0.385, 0.5118, 0.7555], ["O", 0.3994, 0.1272, 0.952], ["O", 0.4293, 0.7588, 0.7607], ["O", 0.2544, 0.3994, 0.2373], ["Ti", 0.0963, 0.2375, 0.0177], ["Be", 0.3223, 0.7501, 0.1973], ["O", 0.3366, 0.1867, 0.3525], ["Ti", 0.2485, 0.716, 0.4252], ["O", 0.3184, 0.6269, 0.5616], ["Ti", 0.5657, 0.5101, 0.0246], ["O", 0.5771, 0.862, 0.5569], ["O", 0.4419, 0.9737, 0.3343], ["O", 0.588, 0.458, 0.8602], ["O", 0.6479, 0.6157, 0.1488], ["Ti", 0.0698, 0.8013, 0.7303], ["O", 0.609, 0.796, 0.3047], ["O", 0.0756, 0.3179, 0.8488], ["O", 0.9621, 0.9209, 0.4412], ["Ti", 0.7038, 0.8795, 0.9262], ["Be", 0.7288, 0.4879, 0.8219], ["O", 0.7981, 0.2161, 0.5036], ["O", 0.8553, 0.5116, 0.4813], ["Be", 0.3867, 0.2543, 0.0249], ["O", 0.2413, 0.1669, 0.6167], ["O", 0.7568, 0.5687, 0.6939], ["O", 0.7672, 0.7871, 0.0483], ["O", 0.2695, 0.0297, 0.1409], ["O", 0.7567, 0.3404, 0.8014], ["Ti", 0.0819, 0.7065, 0.1888], ["Be", 0.5649, 0.2879, 0.1937], ["Ti", 0.9316, 0.3266, 0.1813], ["Be", 0.9931, 0.2667, 0.7481], ["Be", 0.4819, 0.8506, 0.2712], ["Be", 0.7966, 0.709, 0.7121], ["O", 0.0201, 0.1604, 0.4487], ["O", 0.6767, 0.0434, 0.3945], ["O", 0.6346, 0.5144, 0.3598], ["Ti", 0.9531, 0.2971, 0.451], ["Be", 0.4505, 0.4089, 0.8328], ["O", 0.0355, 0.4136, 0.0579], ["O", 0.6376, 0.3893, 0.1344], ["Ti", 0.278, 0.9953, 0.3013], ["O", 0.1818, 0.5912, 0.3556], ["O", 0.8438, 0.2567, 0.3017], ["O", 0.4882, 0.1776, 0.537], ["O", 0.6638, 0.1212, 0.7235], ["O", 0.9867, 0.6399, 0.0745], ["Be", 0.6192, 0.3138, 0.8457], ["Ti", 0.5418, 0.6234, 0.2772], ["O", 0.0924, 0.5298, 0.6109], ["O", 0.1883, 0.6911, 0.7571], ["O", 0.7821, 0.7597, 0.4792], ["Ti", 0.7701, 0.2282, 0.6656], ["O", 0.0093, 0.4203, 0.3235], ["O", 0.8772, 0.2484, 0.0334], ["Ti", 0.2929, 0.271, 0.5039], ["Ti", 0.3852, 0.9632, 0.0221], ["O", 0.7533, 0.5486, 0.9559], ["O", 0.1414, 0.9459, 0.6924], ["O", 0.4032, 0.3858, 0.5604], ["O", 0.2692, 0.8827, 0.9449], ["O", 0.7338, 0.8002, 0.7913], ["O", 0.6311, 0.2058, 0.9395]]}, "structure_after_r2scan": {"lattice_angstrom": [[11.261, -0.156, -0.115], [-0.156, 10.822, -0.058], [-0.115, -0.058, 10.981]], "sites_fractional": [["O", 0.7928, 0.019, 0.9537], ["O", 0.5359, 0.6034, 0.5671], ["O", 0.4942, 0.2797, 0.7648], ["O", 0.2477, 0.2857, 0.0318], ["Ti", 0.5132, 0.0966, 0.8244], ["Ti", 0.9496, 0.7695, 0.4688], ["Be", 0.7351, 0.1821, 0.3701], ["Ti", 0.456, 0.7621, 0.5992], ["O", 0.1175, 0.7461, 0.5284], ["O", 0.2203, 0.531, 0.9344], ["O", 0.0823, 0.0782, 0.9585], ["Ti", 0.5162, 0.1239, 0.3888], ["Ti", 0.9412, 0.5195, 0.6481], ["O", 0.406, 0.018, 0.7243], ["Be", 0.9124, 0.5316, 0.3404], ["Ti", 0.6786, 0.5182, 0.539], ["Be", 0.4082, 0.5206, 0.6045], ["O", 0.6098, 0.2414, 0.3161], ["O", 0.9313, 0.7303, 0.6538], ["Be", 0.6992, 0.4781, 0.226], ["O", 0.9368, 0.341, 0.638], ["Be", 0.0525, 0.0344, 0.4467], ["O", 0.0375, 0.8335, 0.8865], ["Be", 0.3305, 0.2769, 0.238], ["O", 0.4518, 0.6351, 0.9669], ["O", 0.9647, 0.6778, 0.3209], ["Be", 0.1844, 0.6308, 0.6177], ["Ti", 0.1255, 0.9272, 0.0008], ["O", 0.9595, 0.545, 0.8154], ["O", 0.2384, 0.646, 0.1307], ["O", 0.0536, 0.2074, 0.1799], ["O", 0.2286, 0.8248, 0.2844], ["O", 0.4047, 0.7125, 0.3267], ["Be", 0.5112, 0.2994, 0.6168], ["O", 0.8878, 0.1669, 0.7734], ["O", 0.424, 0.8371, 0.1408], ["O", 0.8347, 0.5012, 0.2158], ["O", 0.1894, 0.37, 0.4579], ["O", 0.4444, 0.5282, 0.1721], ["Ti", 0.0608, 0.4919, 0.9323], ["Ti", 0.7883, 0.181, 0.9199], ["Ti", 0.3441, 0.6439, 0.8442], ["O", 0.186, 0.0134, 0.4311], ["Ti", 0.2756, 0.0036, 0.6191], ["O", 0.4212, 0.3959, 0.9764], ["O", 0.063, 0.8533, 0.1344], ["O", 0.6437, 0.3684, 0.5921], ["O", 0.3362, 0.8589, 0.5333], ["Ti", 0.2975, 0.4752, 0.0896], ["O", 0.4357, 0.2484, 0.1571], ["Ti", 0.8204, 0.633, 0.0811], ["Be", 0.1577, 0.4451, 0.3411], ["Ti", 0.6803, 0.8764, 0.4356], ["O", 0.5462, 0.9468, 0.9298], ["O", 0.3841, 0.5109, 0.7522], ["O", 0.4024, 0.1206, 0.9522], ["O", 0.433, 0.759, 0.7556], ["O", 0.2549, 0.3976, 0.235], ["Ti", 0.0969, 0.2369, 0.0168], ["Be", 0.3239, 0.7445, 0.1978], ["O", 0.338, 0.1863, 0.3484], ["Ti", 0.2463, 0.7188, 0.4247], ["O", 0.315, 0.6227, 0.5552], ["Ti", 0.5618, 0.5143, 0.0248], ["O", 0.58, 0.866, 0.5568], ["O", 0.4359, 0.9739, 0.3322], ["O", 0.5861, 0.4632, 0.8605], ["O", 0.6497, 0.6167, 0.1515], ["Ti", 0.0748, 0.8015, 0.7347], ["O", 0.6046, 0.7974, 0.3065], ["O", 0.0589, 0.3271, 0.8627], ["O", 0.9607, 0.9264, 0.44], ["Ti", 0.7071, 0.8791, 0.9318], ["Be", 0.725, 0.4927, 0.8225], ["O", 0.7899, 0.2118, 0.5046], ["O", 0.8508, 0.5099, 0.4818], ["Be", 0.3854, 0.2505, 0.0215], ["O", 0.2482, 0.1681, 0.6162], ["O", 0.7563, 0.5731, 0.6957], ["O", 0.7747, 0.7898, 0.0539], ["O", 0.2622, 0.0169, 0.1301], ["O", 0.7503, 0.343, 0.8045], ["Ti", 0.0872, 0.6991, 0.1916], ["Be", 0.5624, 0.2875, 0.1904], ["Ti", 0.9393, 0.3188, 0.1874], ["Be", 0.9809, 0.2728, 0.7579], ["Be", 0.4769, 0.8474, 0.2762], ["Be", 0.8023, 0.7142, 0.7139], ["O", 0.0221, 0.1689, 0.4665], ["O", 0.673, 0.0419, 0.3883], ["O", 0.6347, 0.5138, 0.3585], ["Ti", 0.9374, 0.2953, 0.4573], ["Be", 0.4495, 0.4088, 0.8296], ["O", 0.0528, 0.4122, 0.0781], ["O", 0.6314, 0.391, 0.1297], ["Ti", 0.2753, 0.9995, 0.2957], ["O", 0.1724, 0.5957, 0.3413], ["O", 0.8447, 0.2457, 0.3029], ["O", 0.4906, 0.1717, 0.5363], ["O", 0.6601, 0.1166, 0.725], ["O", 0.9906, 0.6301, 0.0669], ["Be", 0.6158, 0.3166, 0.8475], ["Ti", 0.5413, 0.6233, 0.2785], ["O", 0.0855, 0.5301, 0.6053], ["O", 0.1942, 0.6922, 0.7507], ["O", 0.7829, 0.7573, 0.4779], ["Ti", 0.7646, 0.228, 0.6682], ["O", 0.0075, 0.416, 0.3343], ["O", 0.8735, 0.2621, 0.0359], ["Ti", 0.299, 0.2725, 0.5002], ["Ti", 0.3923, 0.9533, 0.0179], ["O", 0.7594, 0.5514, 0.9561], ["O", 0.1427, 0.9482, 0.6901], ["O", 0.414, 0.3856, 0.5567], ["O", 0.2755, 0.8714, 0.9396], ["O", 0.7416, 0.8056, 0.7938], ["O", 0.6276, 0.207, 0.9414]]}, "run_times": ["r²SCAN and HSE06 on the channel in our DFT code, 2 runs (3 to 12 atoms): 22 to 28 s each on 16 vCPUs (AMD EPYC, Intel Xeon).", "melt, quench and vibrations of the glass with PET-MAD, 6 runs (117 atoms): 2,431 to 4,009 s each on 4 vCPUs (AMD EPYC).", "r²SCAN relaxation of the glass in our DFT code, 6 runs (117 atoms): 171 to 417 s each on 16 vCPUs (AMD EPYC).", "levels of the glass in our DFT code, once with HSE06 and twice with dielectric-dependent PBE0, 6 runs (117 atoms): 434 to 1,098 s each on 16 vCPUs (AMD EPYC, Intel Xeon).", "melt and quench of the film with PET-MAD, 16 runs (142 atoms): 2,211 to 3,028 s each on 4 vCPUs (AMD EPYC).", "relaxation of the sheet on the film with PET-MAD and D3, 16 runs (178 atoms): 366 to 1,260 s each on 4 vCPUs (AMD EPYC, Intel Xeon).", "r²SCAN+rVV10 relaxation of the stack in our DFT code, 16 runs (178 atoms): 61 to 103 s each on 16 vCPUs (AMD EPYC, Intel Xeon)."]}